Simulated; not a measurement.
{"formula": "Ca2MnNbO6", "space_group": "P2_1/c", "property": "surface energy and work function", "of": {"face": "(1 0 -1)", "termination": "2 O, with O at 0.63 Å beneath it as cut"}, "method": {"name": "r²SCAN on a slab", "program": "dft", "known_error": "In our r²SCAN tests on four faces of Fe and Ni, work functions were 0.25 to 1.0 eV too low, and Fe's mean surface energy matched measurement; other magnets' are untested."}, "notes": ["The slab was started in the crystal's magnetic order, and no other was tried at the face.", "The surface stress is rough: in our test on one face of a metal, it went from 0.8 to 1.9 N/m with the mesh and the thickness.", "The moments are sizes, for each element's outermost atoms, however deep those lie. Each is within a sphere whose radius is about 0.4 of its atom's shortest bond, so a change in that bond at the face changes the value by that alone.", "The cut breaks 14.1 Ca–O (2.36 to 2.61 Å), 4.7 Mn–O (2.07 Å) and 4.7 Nb–O (1.97 Å) bonds per nm², for the two new faces together.", "The slab's atoms weren't shaken in DFT, so any distortion that orders the orbitals at the face may have been missed. In our tests with a U on six faces whose ions have a choice of orbitals, shaking lowered two surface energies, by 12 and 23%.", "The slab is bare and stoichiometric. A learned potential (PET-OMat) chose its cut and starting positions, from which r²SCAN relaxed it, with its middle held. A reconstruction may have been missed, and no other thickness was tried.", "The remaining notes are on the crystal's structure and ground state.", "Without a U, r²SCAN can turn an insulating oxide or halide with moments into a metal.", "r²SCAN can give a metal moments that are too large, or that the real one lacks, and can choose the wrong order."], "caution": "Some of these results are doubtful; see the notes after them.", "structure": {"cell": {"a": 5.472, "b": 5.63, "c": 9.284, "beta": 125.71}, "sites": [["Ca", "4e", 0.2595, 0.0513, 0.7499], ["Mn", "2a", 0, 0, 0], ["Nb", "2d", 0.5, 0, 0.5], ["O", "4e", 0.1559, 0.0265, 0.2424], ["O", "4e", 0.2539, 0.6966, 0.0457], ["O", "4e", 0.3498, 0.2102, 0.0458]], "relaxed_in": "r²SCAN", "starting_structure": "a calculated one from the Alexandria database", "slab": {"atoms": 80, "thickness_A": 10.9, "surface_cell": {"a": 7.54, "b": 11.26, "gamma": 90.0}}}, "values": {"surface_energy_J_per_m2": 1.09, "work_function_eV": null, "tensile_surface_stress_averaged_over_directions_N_per_m": 1.8, "outer_atoms_move_out_from_slab_middle_A": {"O": {"least": -0.31, "greatest": -0.2}}, "moment_within_spheres_of_topmost_atoms_μB": {"Mn": 3.03}, "their_moment_within_spheres_in_the_crystal_μB": {"Mn": 3.21}}, "ground_state": {"method": "r²SCAN", "program": "dft", "energy_above_hull_meV_per_atom": 9, "magnetic_order": "antiferromagnetic"}, "notes_on_the_results": {"notes": ["The crystal has next to no gap, but the slab has one of 0.94 eV, and its Fermi level is taken at the middle of that. So its levels are unreliable, and aren't given as values.", "In r²SCAN+U (U = 1.7 eV on Mn) the crystal has a gap of 0.38 eV. Here it's relaxed and cut without the U, which our slabs keep only for closed shells, or for magnets with a clear gap. The slab's d or f electrons may still have settled in other orbitals than the crystal's, which isn't checked directly."]}, "run_times": {"this_property": ["The learned potential PET-OMat, first guess at the structure, which DFT may not use (40 atoms): 10 s on 4 vCPUs (AMD EPYC).", "The learned potential PET-OMat, screening and relaxations of candidate slabs, 4 runs: from 94 s (at most 96 atoms, 1 face) to 15 min (at most 166 atoms, 8 faces) on 16 vCPUs (Intel Xeon), summing to 24 min.", "r²SCAN relaxation in a fixed cell, 3 runs (80 atoms, spin-polarised, cell with vacuum): from 5.1 min (20 k-points, 7 steps) to 7.0 min (20 k-points, 6 steps) on 16 vCPUs (AMD EPYC), summing to 19 min.", "r²SCAN single point, 6 runs (spin-polarised): from 3.3 min (40 atoms, 441 k-points) to 5.5 min (80 atoms, 40 k-points, cell with vacuum) on 16 vCPUs (AMD EPYC), summing to 27 min.", "r²SCAN single point with band energies, 2 runs (80 atoms, 40 k-points, bands at 17 k-points, spin-polarised, cell with vacuum): 6.3 to 8.0 min each on 16 vCPUs (AMD EPYC).", "Together these used 22 vCPU-hours.", "These runs were for 3 cuts of its faces together."]}}